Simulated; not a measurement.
{"formula": "CoScTe", "space_group": "F-43m", "property": "orbital make-up of the electronic states", "method": {"name": "r²SCAN, with Löwdin's projections of the states", "program": "our DFT code", "known_error": "In our tests on 61 crystals, our DFT code and VASP agreed within 0.05 eV on a centre and 1 point on a share nine times in ten, but another choice of orbitals often changes a share by 10 to 60% of itself, and typically moves a centre by 0.1 eV, or by 0.3 for an early metal's d and 0.7 for a metal's p."}, "notes": ["Our DFT code projects the states on free atoms' orbitals, made orthogonal by Löwdin's method, and our own script averages over energy, so counts and shares are approximate.", "A shell's centre is the mean energy of the middle 80% of its filled states, over all its element's atoms, and its marks are the means around their 10% and 90% points. Its count includes its share of the bonds, so a formally empty shell has one too.", "Energies are from the valence-band top, and states are counted down to −12 eV, or −17 for Sc 3d, Te 5s and Te 5p. A shell may have gaps between its marks, so its centre is a mean and needn't be a level. Weight in a distant band can pull a mark far out, and the centre too.", "The shares of the highest filled and the lowest empty state are means over any states that are degenerate with them. Those within 0.3 eV can differ, since a flatter band nearby can outweigh that state.", "The rest of the states lies in shells that aren't named, such as most elements' outer s, or in no orbital, as between the atoms. Most metals' empty p shells aren't projected on, so their neighbours' counts and shares take in part of that weight.", "The d shell of Sc is wide enough to take in part of the neighbours' states, so its weight in the filled states can be too high.", "These states are calculated without spin–orbit coupling, which would split Te 5p.", "The remaining notes are on the crystal's structure and ground state.", "r²SCAN puts the magnetic metals Cr, Fe and Co too low in energy beside many of their compounds, so this crystal's energy above the hull may be too high."], "caution": "The crystal's structure or ground state is in some doubt; see the notes after the results.", "values": {"filled_shells": {"Co 3d": {"electrons_per_atom": 8.2, "centre_eV": -1.2, "lower_mark_eV": -2.7, "upper_mark_eV": -0.6}, "Sc 3d": {"electrons_per_atom": 2.1, "centre_eV": -2.05, "lower_mark_eV": -6.6, "upper_mark_eV": -0.4}, "Te 5s": {"electrons_per_atom": 1.6, "centre_eV": -12.75, "lower_mark_eV": -13.2, "upper_mark_eV": -11.3}, "Te 5p": {"electrons_per_atom": 4.4, "centre_eV": -4.76, "lower_mark_eV": -6.2, "upper_mark_eV": -2.8}}, "shares_within_0.3_eV_of_the_valence_band_top_percent": {"Sc 3d": 54, "Co 3d": 27, "Te 5p": 9, "the rest": 9}, "shares_within_0.3_eV_of_the_conduction_band_bottom_percent": {"Co 3d": 47, "Sc 3d": 35, "Te 5p": 9, "Te 5s": 1, "the rest": 7}, "shares_of_the_highest_filled_state_percent": {"Sc 3d": 73, "Co 3d": 8, "Te 5p": 7, "the rest": 12}, "shares_of_the_lowest_empty_state_percent": {"Co 3d": 55, "Sc 3d": 27, "Te 5p": 8, "Te 5s": 2, "the rest": 8}}, "structure": {"cell": {"a": 6.019}, "sites": [["Co", "4a", 0, 0, 0], ["Sc", "4c", 0.25, 0.25, 0.25], ["Te", "4d", 0.75, 0.75, 0.75]], "relaxed_in": "r²SCAN", "starting_structure": "a calculated one from the Materials Project"}, "ground_state": {"method": "r²SCAN", "program": "our DFT code", "energy_above_hull_meV_per_atom": 148, "magnetic_order": "none"}, "notes_on_the_results": {"notes": ["The remaining notes are on the crystal's structure and ground state.", "Without spin–orbit coupling, a narrow gap in r²SCAN of a compound of Sb, Te, Hg or Tl can be too wide as well as too narrow."]}, "run_times": {"this_property": ["Our DFT code, r²SCAN single point with density of states (3 atoms, 7×7×7 k-mesh, 16×16×16 k-mesh for the density of states): 12 s on 4 vCPUs (AMD EPYC)."]}}